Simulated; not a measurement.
{"formula": "CrNi2Zn", "space_group": "P4/mmm", "property": "magnetocrystalline anisotropy and orbital moments", "method": {"name": "r²SCAN with spin–orbit coupling, in the projected form, by second variation, summed by tetrahedra", "program": "dft", "known_error": "On 20 ferromagnetic metals in our tests, given their measured structures and orders, it had the measured easy direction for 16 and the anisotropy constant within a factor of two for 10, but another order can reverse its sign. r²SCAN has no unique form for spins that can tilt. On 60 random magnets with small cells, in the DFT code but with smearing, older PAW data and coarser k-meshes, the spin–orbit part in its multicollinear form, which we trust less, differed from the projected form's by a median of 21%, and had the other sign for 6. In the projected form, second variation came within 10% of self-consistent runs for 56 of the 58 of those that had both."}, "notes": ["In the calculated order, spins are opposed in all of the Cr–Cr pairs at 2.58 Å and in none at 3.65 Å. The real crystal's pattern can be another.", "The anisotropy is for 0 K, and includes the dipolar energy. We haven't tested the orbital moments against measurements.", "The remaining notes are on the crystal's structure and ground state.", "r²SCAN puts the magnetic metals Cr, Fe and Co too low in energy beside many of their compounds, so one that has been made can seem unstable, most of all where that element is among its competing phases.", "r²SCAN can give a metal moments that are too large, or that the real one lacks, and can choose the wrong order."], "caution": "Some of these results are doubtful; see the notes after them.", "structure": {"cell": {"a": 2.581, "c": 6.976}, "sites": [["Cr", "1a", 0, 0, 0], ["Ni", "2h", 0.5, 0.5, 0.2533], ["Zn", "1b", 0, 0, 0.5]], "relaxed_in": "r²SCAN", "starting_structure": "a calculated one from the Alexandria database"}, "values": {"anisotropy_constant_MJ_per_m3": 0.21, "anisotropy_energy_meV_per_magnetic_atom": 0.061, "easy_axis": "c", "direction_is_clear_of_the_k_point_error": true, "orbital_moments_μB": {"spins along c": {"Cr": -0.003}, "spins along a": {"Cr": 0.004}}}, "ground_state": {"method": "r²SCAN", "program": "dft", "energy_above_hull_meV_per_atom": 6, "magnetic_order": "antiferromagnetic"}, "notes_on_the_results": {"notes": ["Spin–orbit coupling is added to the collinear state by second variation. In r²SCAN the spin moments within atomic spheres are Cr ±2.60 μB.", "The easy axis is c. Spins at right angles to it, along a, cost 0.061 meV per magnetic atom more, so K = 0.210 MJ/m³, to within about 0.013 from the k-points and how they are summed.", "In meV per magnetic atom, the energy along a less that along c is made of +0.006 from spin–orbit coupling in second variation with smearing, +0.005 from removing the smearing and +0.050 from the dipolar fields between the atoms (without a sample's shape). Half the change in each element's spin–orbit energy is Cr −0.016, Ni +0.018, Zn +0.003. That splits what two elements cause together equally between them, and would add up to the first part if second order were exact. The shares leave out what removing the smearing adds, so they are at best a rough guide to which element causes the anisotropy.", "Orbital moments are means over a site's atoms, projected on orthogonalised (Löwdin) atomic orbitals, in second variation, and positive where parallel to the atom's spin.", "The elements' parts nearly cancel, so second variation may be far off a self-consistent result.", "The dipolar part is summed over the spin density of the run without spin–orbit coupling. It leaves out each atom's field on itself, taking an atom to be all the points that lie nearest to it. With touching spheres as the atoms, it would be +0.051 meV per magnetic atom, in place of +0.050.", "In its projected form, r²SCAN sees the spin density only along the direction that is being tested, so a tilt of the spins away from that direction has no exchange field.", "The finest k-mesh has 3,456 points. The directions' energies are summed on it by tetrahedra, which have no smearing but converge more slowly with the k-mesh. The density, the spin and orbital moments and the elements' shares have a Gaussian smearing of 0.1 eV. The PAW data and the cutoff, of 528 eV, are the defaults of the DFT code."]}, "run_times": {"this_property": ["r²SCAN single point (8 atoms, 432 k-points, spin-polarised): 11 s on 4 vCPUs (Intel Xeon).", "NumPy and SciPy, dipolar sum over the spin density: 2 s on 4 vCPUs (Intel Xeon).", "r²SCAN single point with force-theorem magnetic anisotropy, continued from the converged state (8 atoms, 432 k-points, 3,456-point k-mesh for the non-self-consistent bands, spin-polarised): 92 s on 4 vCPUs (Intel Xeon).", "Together these used 7.0 vCPU-minutes."]}}